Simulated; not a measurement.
{"formula": "Ti3O5(OH)2", "space_group": "C2/m", "property": "relaxed structure and ground state", "method": {"name": "r²SCANh", "program": "dft", "in_general": "The crystal is relaxed with density functional theory in a plane-wave PAW code, using r²SCANh, a hybrid of r²SCAN with a tenth of exact exchange, with spin. DFT starts from a learned potential's guess (PET-MAD or PET-OMat) where that lies near the starting structure, and from the starting structure too where the guess goes far. A few collinear magnetic orders are tried wherever a moment survives, and the relaxation keeps the starting symmetry unless such an order lowers it. All this is at 0 K, for perfectly ordered crystals, without zero-point energy, spin–orbit coupling, a Hubbard U or long-range dispersion forces. Here r²SCAN relaxes each crystal first and searches its magnetic orders. r²SCANh then relaxes it again on a coarser k-mesh, and its energy is corrected to the usual mesh by the change that r²SCAN shows between the two. That leaves an error of about 2 meV per atom in an insulator, and up to 20 in a metal. Where both functionals give a crystal no moments and a gap of over 0.15 eV, and r²SCAN shows that the coarser mesh displaces its structure, that is corrected in the same way."}, "structure": {"cell": {"a": 16.043, "b": 3.725, "c": 9.403, "beta": 98.89}, "sites": [["Ti", "4i", 0.1248, 0, 0.3469], ["Ti", "4i", 0.1749, 0, 0.0146], ["Ti", "4i", 0.2291, 0, 0.7151], ["O", "4i", 0.0169, 0, 0.3551], ["O", "4i", 0.0812, 0, 0.1143], ["O", "4i", 0.1353, 0, 0.8301], ["O", "4i", 0.1708, 0, 0.5435], ["O", "4i", 0.2393, 0, 0.2452], ["O", "4i", 0.2929, 0, 0.9557], ["O", "4i", 0.3453, 0, 0.6711], ["H", "4i", 0.0209, 0, 0.1014], ["H", "4i", 0.0406, 0, 0.6957]], "relaxed_in": "r²SCANh", "starting_structure": "a calculated one from the Materials Project", "before_relaxation": {"space_group": "C2/m", "cell": {"a": 16.74, "b": 3.778, "c": 9.507, "beta": 100.28}, "sites": [["Ti", "4i", 0.1271, 0, 0.3397], ["Ti", "4i", 0.1771, 0, 0.007], ["Ti", "4i", 0.2311, 0, 0.7113], ["O", "4i", 0.0217, 0, 0.3448], ["O", "4i", 0.0868, 0, 0.1059], ["O", "4i", 0.1393, 0, 0.8204], ["O", "4i", 0.1746, 0, 0.5368], ["O", "4i", 0.2386, 0, 0.2476], ["O", "4i", 0.2925, 0, 0.9601], ["O", "4i", 0.3452, 0, 0.6755], ["H", "4i", 0.0282, 0, 0.0948], ["H", "4i", 0.037, 0, 0.6942]]}}, "values": {"volume_Å3_per_atom": 11.57, "density_g_per_cm3": 3.08, "band_gap_eV": 4.52, "least_direct_gap_eV": 4.57, "magnetic_order": "none"}, "notes_on_the_results": {"notes": ["Relaxed Ti₃O₅(OH)₂: space group C2/m, 24 atoms in the primitive cell, 11.57 Å³ per atom, 3.08 g/cm³", "Neighbours: Ti1 has 6 O (4 at 1.74 to 1.94 and 2 at 2.19 to 2.20 Å) [TiO₆ octahedron, uneven bonds, angles 74 to 105°]. Ti2 has 6 O at 1.75 to 2.25 Å [TiO₆ octahedron, uneven bonds, angles 78 to 107°]. Ti3 has 6 O (1 at 1.73, 4 at 1.95 to 1.98 and 1 at 2.33 Å) [TiO₆ octahedron, uneven bonds, angles 74 to 105°]. O1 has 1 H at 0.97 Å and 1 Ti at 1.74 Å. O2 has 1 H at 0.96 Å and 2 Ti at 1.89 and 2.19 Å (Ti–O–Ti 110°). O3 has 2 Ti at 1.75 and 1.98 Å (111° apart). O4 has 2 Ti at 1.73 and 1.88 Å (171° apart). O5 has 4 Ti (2 at 1.95, 1 at 2.20 and 1 at 2.25 Å, the nearest two 145° apart). O6 has 4 Ti (2 at 1.94, 1 at 2.05 and 1 at 2.33 Å). O7 has 3 Ti (2 at 1.94 and 1 at 1.97 Å). H1 has 1 O at 0.96 Å, and faces 1 O at 2.40 Å (O–H···O 131°). H2 has 1 O at 0.97 Å, and faces 1 O at 1.82 Å (O–H···O 166°). The shortest Ti–Ti distance is 3.07 Å.", "The strongest bonds, judged by their lengths, form layers, and the shortest contact between those is O–H at 1.82 Å. Between atoms other than H it is O–O at 2.77 Å.", "DFT ends in this structure both from the starting structure and from a learned potential's guess. Those two relaxations were in r²SCAN, from whose result r²SCANh went on.", "Formation energy: −2.712 eV per atom, from hcp Ti (space group P6_3/mmc), O₂ molecules and H₂ molecules.", "Magnetism: no moments.", "r²SCAN had relaxed the crystal to 11.62 Å³ per atom.", "Band gap (r²SCANh): 4.52 eV, indirect, from a point near k = (0.23, 0.17, 0.27) to the zone-boundary point k = (1, 0, 0). The least direct gap is 4.57 eV, at a point near k = (0.23, 0, 0.27). On this structure r²SCAN's gap is 3.61 eV, and its least direct gap is 3.67 eV. Here k is in the reciprocal axes of the conventional cell."]}, "run_times": {"this_calculation": ["r²SCAN single point, 3 runs (24 atoms): from 5 s (15 k-points) to 10 s (36 k-points, spin-polarised) on 4 vCPUs (AMD EPYC), summing to 25 s.", "r²SCAN single point (24 atoms, 150 k-points): 9 s on 16 vCPUs (Intel Xeon).", "r²SCAN relaxation, 4 runs (24 atoms): from 6 s (24 k-points, 5 steps) to 13 s (36 k-points, 11 steps) on 16 vCPUs (AMD EPYC), summing to 34 s.", "r²SCANh relaxation (24 atoms, 15 k-points, 7 steps): 49 s on 16 vCPUs (AMD EPYC).", "r²SCAN single point with band energies, 2 runs (24 atoms, 36 k-points): 7 s (bands at 90 k-points) and 8 s (bands at 39 k-points) on 16 vCPUs.", "r²SCANh single point with band energies (24 atoms, 25 k-points, bands at 6 k-points): 18 s on 16 vCPUs (AMD EPYC).", "Together these used 35 vCPU-minutes."]}}